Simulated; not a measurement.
{"formula": "Mn3Sb2O4I4", "space_group": "Cmce", "property": "one free layer's structure and bands, and the energy to peel it off the crystal", "method": {"name": "r²SCAN+U+rVV10 (U = 1.7 eV on Mn), with HSE06 for the gap that is marked so", "program": "dft", "known_error": "Layers with moments or a Hubbard U are all but untested against measurement, and in our tests of r²SCAN+rVV10 on others its exfoliation energies lay within the wide scatter of measurements for three crystals and 35% under the one measurement for a fourth, the gaps of 11 monolayers were on average a fifth narrower than tunnelling spectra give on a substrate (which itself narrows them), and the ionisation energies of three dichalcogenides were within 0.15 eV of the usual values on a substrate, so that with the narrow gaps their affinities came out 0.4 to 0.6 eV too large, while wide-gap BN's ionisation energy was 1.5 eV too small. Those tests were all without HSE06."}, "notes": ["X lies along the layer's a, and Y along its b.", "The layer's gap and levels depend on the Hubbard U, and on the program: in our tests on three such layers, two programs' gaps differed by 0.03 to 0.5 eV.", "The layer's other figures leave out spin–orbit coupling.", "The free layer keeps the order of spins that it has within the crystal, and no other was tried.", "The layer was relaxed with about 14 Å of vacuum between its images, keeping its symmetry, and wasn't tested for distortions or unstable vibrations. Its cell is converged to about 0.3% by its stress, with any steps made between relaxations in fixed cells.", "The space group and the ground state are the bulk crystal's, as are the sizes of the errors in the later notes, though their warnings about the method hold for the layer too.", "The remaining notes are on the crystal's structure and ground state.", "In our tests on oxides, the gap in r²SCAN with a U missed measured ones by 0.5 eV on average, and was about as often too wide as too narrow.", "r²SCAN+U+rVV10 can choose the wrong magnetic order, or give one to a crystal that really has none."], "caution": "Some of these results are doubtful; see the notes after them.", "values": {"exfoliation_energy_meV_per_Å2": 14.6, "exfoliation_energy_meV_per_atom": 55, "layer_band_gap_eV": 2.34, "layer_gap_is_direct": null, "layer_least_direct_gap_eV": 2.35, "layer_least_direct_gap_at": "X", "layer_band_gap_hse06_eV": 3.01, "layer_band_gap_with_spin_orbit_eV": 2.27, "layer_ionisation_energy_eV": 5.91, "layer_electron_affinity_eV": 3.57, "layer_magnetic_order": "antiferromagnetic", "layer_thickness_between_outermost_nuclei_Å": 4.26, "layer_strain_when_freed_percent": {"least": -0.2, "greatest": 0.3}, "layer_spacing_in_the_crystal_Å": 6.8, "shortest_contact_between_layers_Å": 3.93}, "structure": {"free_layer": {"layer_group_in_its_standard_setting": "pman", "cell": {"a": 6.488, "b": 15.021, "gamma": 90.0}, "columns": ["element", "x", "y", "height_Å", "moment_within_its_sphere_μB"], "atoms": [["Mn", 0.25, 0.75, -0.18, 4.05], ["Mn", 0.75, 0.75, -0.18, -4.05], ["Mn", 0.0, 0.0, 0.0, 4.0], ["Mn", 0.5, 0.5, 0.0, -4.0], ["Mn", 0.25, 0.25, 0.18, 4.05], ["Mn", 0.75, 0.25, 0.18, -4.05], ["Sb", 0.0, 0.4359, -1.28, 0.0], ["Sb", 0.5, 0.0641, -1.28, 0.0], ["Sb", 0.0, 0.5641, 1.28, 0.0], ["Sb", 0.5, 0.9359, 1.28, 0.0], ["O", 0.0, 0.3275, -0.22, 0.0], ["O", 0.5, 0.1725, -0.22, 0.0], ["O", 0.1919, 0.5, 0.0, -0.02], ["O", 0.3081, 0.0, 0.0, 0.02], ["O", 0.6919, 0.0, 0.0, 0.02], ["O", 0.8081, 0.5, 0.0, -0.02], ["O", 0.0, 0.6725, 0.22, 0.0], ["O", 0.5, 0.8275, 0.22, 0.0], ["I", 0.0, 0.1356, -2.128, 0.02], ["I", 0.5, 0.3644, -2.128, -0.02], ["I", 0.0, 0.8496, -2.034, 0.02], ["I", 0.5, 0.6504, -2.034, -0.02], ["I", 0.0, 0.1504, 2.034, 0.02], ["I", 0.5, 0.3496, 2.034, -0.02], ["I", 0.0, 0.8644, 2.128, 0.02], ["I", 0.5, 0.6356, 2.128, -0.02]], "relaxed_in": "r²SCAN+U+rVV10 (U = 1.7 eV on Mn)"}, "bulk_crystal": {"cell": {"a": 6.504, "b": 13.604, "c": 14.974}, "sites": [["Mn", "4a", 0, 0, 0], ["Mn", "8e", 0.25, 0.0115, 0.25], ["Sb", "8f", 0, 0.1012, 0.4449], ["O", "8d", 0.3082, 0, 0], ["O", "8f", 0, 0.0378, 0.3281], ["I", "8f", 0, 0.1335, 0.8417], ["I", "8f", 0, 0.1676, 0.1258]], "relaxed_in": "r²SCAN+U+rVV10 (U = 1.7 eV on Mn)", "starting_structure": "a calculated one from the Materials Project"}}, "ground_state": {"method": "r²SCAN+U+rVV10", "program": "dft", "energy_above_hull_meV_per_atom": 0, "magnetic_order": "antiferromagnetic"}, "notes_on_the_results": {"notes": ["The layer's gap comes out indirect, with its valence top at S and its conduction bottom at X, but by under 0.1 eV, too little for the method to settle.", "In HSE06, by the DFT code, at the same positions and without spin–orbit coupling, the layer's gap is 3.01 eV. The crystal's gap in HSE06 is 2.93 eV.", "In the DFT code's r²SCAN+U+rVV10, the layer's gap is 2.27 eV with spin–orbit coupling and 2.34 eV without. The run with the coupling was started with the spins along the layer's normal.", "The shortest contact between the crystal's layers is Sb–I, which may be partly a chemical bond, unlike those in the van der Waals crystals of our tests."]}, "run_times": {"this_property": ["r²SCAN+U+rVV10 single point, 11 runs (26 atoms, spin-polarised): from 25 s to 46 s (both of those: 32 k-points) on 16 vCPUs (AMD EPYC), summing to 6.3 min.", "r²SCAN+U+rVV10 relaxation in a fixed cell, 4 runs (26 atoms, 8 k-points, spin-polarised, cell with vacuum): from 41 s (4 steps) to 57 s (5 steps) on 16 vCPUs (AMD EPYC), summing to 3.5 min.", "r²SCAN+U+rVV10 single point with band energies, 9 runs (26 atoms, spin-polarised, cell with vacuum): from 56 s (4 k-points, bands at 14 k-points) to 5.2 min (8 k-points, bands at 41 k-points) on 16 vCPUs (AMD EPYC), summing to 20 min.", "HSE06 single point with band energies, 2 runs (26 atoms, bands at 2 k-points, spin-polarised): 83 s (12 k-points) and 1.9 min (4 k-points, cell with vacuum) on 32 vCPUs (AMD EPYC).", "r²SCAN+U+rVV10+SOC single point with band energies (26 atoms, 4 k-points, bands at 14 k-points, cell with vacuum): 2.4 min on 16 vCPUs (AMD EPYC).", "Together these used 10 vCPU-hours."]}}